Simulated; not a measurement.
{"formula": "NaSmP2S6", "space_group": "P2_1/c", "property": "relaxed structure and ground state", "method": {"name": "r²SCAN", "program": "our DFT code", "in_general": "The crystal is relaxed with density functional theory in our DFT code, a plane-wave PAW code, using r²SCAN, a meta-GGA functional, with spin. DFT starts from a learned potential's guess (PET-MAD or PET-OMat) where that lies near the starting structure, and from the starting structure too where the guess goes far. A few collinear magnetic orders are tried wherever a moment survives, and the relaxation keeps the starting symmetry unless such an order lowers it. All this is at 0 K, for perfectly ordered crystals, without zero-point energy, spin–orbit coupling, a Hubbard U or long-range dispersion forces.", "caveats": ["Sm's empty 4f level may really lie below the conduction band, and narrow the gap.", "Holding 4f in the core leaves false steps in formation energy. Beyond La's own error against measurement, our sesquioxides in plain r²SCAN are bound too weakly by 0.4 eV for each Pr, 0.25 for Nd and 0.1 for Sm, and too strongly by up to 0.1 for Tb to Er and 0.2 for Tm.", "The steps are smaller in alloys. The energy above competing phases mostly cancels these steps. A frozen 4f shell overstates the lanthanides' contraction. In our r²SCAN tests against measured cells, insulators' volumes were typically 2% too large with Pr or Nd and 1 to 2% too small with Dy to Tm, against 0.5% too large with Y, La or Lu.", "Our PAW files hold the 4f electrons of Sm in the core, as those of a trivalent ion, so its 4f moments and levels are left out unless a method treats that shell by name."]}, "notes": ["Sm is calculated as trivalent, with its 4f electrons held in the core, so their moment and levels are left out. Its PAW file is pslibrary's, regenerated by Quantum ESPRESSO 7.5's atomic code with an added f projector that was set by agreement with VASP.", "Holding 4f in the core leaves false steps in formation energy. Beyond La's own error against measurement, our sesquioxides in plain r²SCAN are bound too weakly by 0.4 eV for each Pr, 0.25 for Nd and 0.1 for Sm, and too strongly by up to 0.1 for Tb to Er and 0.2 for Tm. Gd's and Lu's, with 4f in the valence, are 0.15 and 0.2 too weak on that scale. The steps are smaller in alloys. The energy above competing phases mostly cancels these steps. A frozen 4f shell overstates the lanthanides' contraction. In our r²SCAN tests against measured cells, insulators' volumes were typically 2% too large with Pr or Nd and 1 to 2% too small with Dy to Tm, against 0.5% too large with Y, La or Lu. Sm's empty 4f level may really lie below the conduction band, and narrow the gap."], "values": {"volume_Å3_per_atom": 22.29, "density_g_per_cm3": 3.19, "band_gap_eV": 3.15, "least_direct_gap_eV": 3.23, "magnetic_order_without_4f_moments": "none"}, "structure": {"cell": {"a": 11.722, "b": 7.356, "c": 11.123, "beta": 111.6}, "sites": [["Na", "4e", 0.1425, 0.1114, 0.3764], ["Sm", "4e", 0.3473, 0.611, 0.5898], ["P", "4e", 0.1926, 0.6147, 0.2456], ["P", "4e", 0.3243, 0.1031, 0.7484], ["S", "4e", 0.0869, 0.5056, 0.3316], ["S", "4e", 0.1215, 0.6991, 0.0607], ["S", "4e", 0.2189, 0.2037, 0.131], ["S", "4e", 0.3049, 0.6863, 0.8523], ["S", "4e", 0.4065, 0.1866, 0.9348], ["S", "4e", 0.4492, 0.5207, 0.1868]], "relaxed_in": "r²SCAN", "starting_structure": "a measured one from the Crystallography Open Database", "before_relaxation": {"space_group": "P2_1/c", "cell": {"a": 11.579, "b": 7.299, "c": 11.072, "beta": 111.3}, "sites": [["Na", "4e", 0.1397, 0.109, 0.3791], ["Sm", "4e", 0.3461, 0.6099, 0.5906], ["P", "4e", 0.1927, 0.6145, 0.2493], ["P", "4e", 0.3232, 0.1036, 0.7495], ["S", "4e", 0.0879, 0.5068, 0.3385], ["S", "4e", 0.1191, 0.7004, 0.0651], ["S", "4e", 0.216, 0.2029, 0.1333], ["S", "4e", 0.307, 0.6853, 0.8547], ["S", "4e", 0.407, 0.1877, 0.9356], ["S", "4e", 0.4491, 0.5197, 0.1857]]}}, "measured": ["Measured at an unlisted temperature: a = 11.579 Å, b = 7.299 Å, c = 11.072 Å and β = 111.30° (Goh et al., Journal of Solid State Chemistry 160, 195, 2001; COD 1526110). The relaxed volume is 2.3% larger. In the measured cell, the relaxed fractional coordinates put every atom within 0.08 Å of its measured place."], "notes_on_the_results": {"notes": ["Relaxed NaSmP₂S₆: space group P2_1/c, 40 atoms in the primitive cell, 22.29 Å³ per atom, 3.19 g/cm³", "Neighbours: Na has 8 S at 2.93 to 3.48 Å [1 more S at 4.08 Å]. Sm has 9 S at 2.89 to 3.42 Å. P1 and P2 have 3 S at 1.99 to 2.05 Å and 1 P at 2.22 Å. S1 has 1 P at 1.99 Å, 2 Na at 2.93 and 2.97 Å and 1 Sm at 3.42 Å. S2 and S3 have 1 P at 2.01 to 2.02 Å, 1 Sm at 2.89 to 2.90 Å and 2 Na at 2.97 to 3.48 Å. S4 and S5 have 1 P at 2.03 Å, 2 Sm at 2.91 to 3.19 Å and 1 Na at 2.98 to 3.28 Å. S6 has 1 P at 2.05 Å and 2 Sm at 2.90 and 3.00 Å. The shortest Sm–P distance is 3.56 Å and Na–P 3.63 Å.", "Formation energy: −1.099 eV per atom, from bcc Na (space group Im-3m), rhombohedral Sm (space group R-3m), black P (space group Cmce; measured enthalpies usually start from red P or else from white P, which lies higher) and orthorhombic S₈ (space group Fddd).", "Magnetism: no moments survive from a start with parallel spins. Sm's 4f moment is left out, since its 4f electrons are held in the core.", "Band gap (r²SCAN): 3.15 eV, indirect, from a point near k = (0.3, 0.3, −0.36) to a point near k = (0.04, 0, −0.4). The least direct gap is 3.23 eV, at Γ. Here k is in the reciprocal axes of the conventional cell."]}, "run_times": {"this_calculation": ["The learned potential PET-OMat, first guess at the structure, which DFT may not use (40 atoms): 16 s on 4 vCPUs (AMD EPYC).", "Our DFT code, r²SCAN single point, 2 runs (40 atoms): 12 s (12 k-points, spin-polarised) and 12 s (48 k-points) on 16 vCPUs (AMD EPYC).", "Our DFT code, r²SCAN relaxation (40 atoms, 12 k-points, 9 steps): 21 s on 16 vCPUs (AMD EPYC).", "Our DFT code, r²SCAN single point with band energies, 3 runs (40 atoms, 12 k-points): from 15 s (bands at 26 k-points) to 49 s (bands at 51 k-points) on 16 vCPUs (AMD EPYC), summing to 86 s.", "Together these used 36 vCPU-minutes."]}}